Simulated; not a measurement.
{"formula": "HgCd3Se4", "space_group": "P-43m", "property": "vacancy", "of": {"defect": "Hg vacancy", "charge": 0}, "method": {"name": "r²SCAN+rVV10 supercell, relaxed in a fixed cell", "program": "dft", "known_error": "In 25 pure metals the vacancy's energy was 0.3 eV from the measured one on average and up to 1.1 eV off, and five vacancies other than O's in compounds with a gap were 0.2 to 1.1 eV too low; no alloy or metallic compound was checked, and of magnetic compounds only two oxides, whose O vacancies were 0.3 and 0.9 eV too high."}, "notes": ["It is in a supercell of 64 atoms that repeats every 12.2 Å.", "In the compound the chemical potential of Hg is at most its element's, and wherever it is lower, the vacancy costs less by as much.", "This functional tends to spread holes that may really be localised, with a distortion and a deep level, and no starting structure was made to localise a single one.", "Only the neutral defect was calculated, though in a crystal with a gap a charged one may cost less.", "The values leave out spin–orbit coupling.", "The remaining notes are on the crystal's structure and ground state.", "Without spin–orbit coupling, a narrow gap in r²SCAN+rVV10 of a compound of Sb, Te, Hg or Tl can be too wide as well as too narrow.", "With spin–orbit coupling a gap in r²SCAN+rVV10 is usually too narrow, so it needn't be nearer the real one than the gap without."], "structure": {"cell": {"a": 6.112}, "sites": [["Hg", "1a", 0, 0, 0], ["Cd", "3c", 0, 0.5, 0.5], ["Se", "4e", 0.2516, 0.2516, 0.2516]], "relaxed_in": "r²SCAN+rVV10", "starting_structure": "a calculated one from the Alexandria database"}, "values": {"formation_energy_with_its_atom_put_in_its_element_eV": 2.58, "the_same_with_no_atom_moved_eV": 3.04, "element_as": "solid Hg (space group R-3m)", "change_of_net_moment_muB": 0.0}, "ground_state": {"method": "r²SCAN+rVV10", "program": "dft", "energy_above_hull_meV_per_atom": 9, "magnetic_order": "none"}, "notes_on_the_results": {"notes": ["Relaxing moves the nearest atoms: 4 Se by 0.29 Å inwards.", "The crystal's gap in r²SCAN+rVV10 is 0.56 eV, and the vacancy leaves 2.0 holes in the valence band or near it. Electrons or holes crowd the band of so small a cell, and an estimate of that, 0.09 eV, has been taken off the energy.", "A learned potential (PET-OMat) gave DFT its first guess, and found no other low minimum by pushing the atoms around this vacancy. A further starting structure for DFT had a new bond between two of the vacancy's anions. That gave no clearly lower form. Also relaxed: the same site from a starting structure with bonded anions, 0.15 eV higher (its largest move is Se's 0.97 Å and its shortest new contact is Se–Se at 2.42 Å). A hybrid might put the form with bonded anions lowest, since a functional without exact exchange favours holes that are spread out. HSE with 34.5% exact exchange and spin–orbit coupling puts the Te–Te pair of CdTe's Cd vacancy 0.52 eV under the tetrahedral form (Kavanagh et al., arXiv:2103.00984)."]}, "run_times": {"this_property": ["The learned potential PET-OMat, relaxations of a supercell with a vacancy (63 atoms, 1 defect position): 27 s on 16 vCPUs (AMD EPYC).", "r²SCAN+rVV10 relaxation in a fixed cell, 3 runs (2×2×2 k-mesh): from 31 s (64 atoms, 4 steps) to 58 s (63 atoms, 6 steps) on 16 vCPUs (AMD EPYC), summing to 2.1 min.", "r²SCAN+rVV10 single point, 7 runs (63 atoms): from 20 s (2×2×2 k-mesh) to 99 s (3×3×3 k-mesh) on 16 vCPUs (AMD EPYC), summing to 7.4 min.", "r²SCAN+rVV10 single point, 2 runs (8 atoms): 11 s (6×6×6 k-mesh) and 12 s (4×4×4 k-mesh) on 4 vCPUs (Intel Xeon).", "Together these used 2.7 vCPU-hours.", "Its runs, timed or not, include those on the perfect crystal, but not any shared ones behind its element's energy."]}}